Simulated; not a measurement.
{"formula": "Bi2In2Te5", "space_group": "P-3m1", "property": "surface energy and work function", "of": {"face": "(1 0 -1 1)", "termination": "Te, with Te at 0.49 Å, Bi at 1.60 Å, In at 2.01 Å and Te at 3.25 Å beneath it as cut"}, "method": {"name": "r²SCAN+rVV10 on a slab", "program": "dft", "known_error": "In our r²SCAN tests, work functions were 0.2 eV too low on average and up to 0.7 (37 faces of 16 crystals), and five elements' mean surface energies within 21% of measurement; compounds' are untested."}, "notes": ["The surface stress is rough: in our test on one face of a metal, it went from 0.8 to 1.9 N/m with the mesh and the thickness.", "Layers, chains or molecules can stay where the learned potential left them, with forces under the limit, so the outer atoms' moves are unsure.", "The cut isn't flat, but goes round some atoms.", "The cut breaks 7.5 In–Te (2.88 to 3.31 Å) and 5.0 Bi–Te (3.11 to 3.25 Å) bonds per nm², for the two new faces together.", "The slab is bare and stoichiometric. A learned potential (PET-OMat) chose its cut and starting positions, from which r²SCAN+rVV10 relaxed it, with its middle held. A reconstruction may have been missed, and no other thickness was tried.", "The values leave out spin–orbit coupling."], "structure": {"cell": {"a": 4.334, "c": 17.967}, "sites": [["Bi", "2d", "1/3", "2/3", 0.1151], ["In", "2c", 0, 0, 0.3381], ["Te", "1a", 0, 0, 0], ["Te", "2d", "1/3", "2/3", 0.4174], ["Te", "2d", "1/3", "2/3", 0.7823]], "relaxed_in": "r²SCAN+rVV10", "starting_structure": "a calculated one from the Alexandria database", "slab": {"atoms": 27, "thickness_A": 11.0, "surface_cell": {"a": 4.33, "b": 18.48, "gamma": 83.3}}}, "values": {"surface_energy_J_per_m2": 0.51, "work_function_eV": 5.01, "tensile_surface_stress_averaged_over_directions_N_per_m": 0.2, "outer_atoms_move_out_from_slab_middle_A": {"Te": -0.31}}, "ground_state": {"method": "r²SCAN+rVV10", "program": "dft", "energy_above_hull_meV_per_atom": 74, "magnetic_order": "none"}, "notes_on_the_results": {"notes": ["Another cut of this face gives 0.48 J/m²."]}, "run_times": {"this_property": ["The learned potential PET-OMat, first guess at the structure, which DFT may not use (9 atoms): 9 s on 4 vCPUs (AMD EPYC).", "The learned potential PET-OMat, screening and relaxations of candidate slabs, 3 runs (at most 112 atoms): from 78 s (1 face) to 4.4 min (14 faces) on 16 vCPUs, summing to 7.5 min.", "r²SCAN+rVV10 relaxation in a fixed cell, 5 runs (cell with vacuum): from 20 s (9 atoms, 81 k-points, 6 steps) to 5.3 min (54 atoms, 15 k-points, 8 steps) on 16 vCPUs (Intel Xeon), summing to 14 min.", "r²SCAN+rVV10 single point (9 atoms, 169 k-points, cell with vacuum): 23 s on 4 vCPUs (Intel Xeon).", "r²SCAN+rVV10 single point, 9 runs: from 6 s (9 atoms, 676 k-points) to 2.7 min (18 atoms, 504 k-points) on 16 vCPUs, summing to 12 min.", "Together these used 9.0 vCPU-hours.", "These runs were for 5 cuts of its faces together."]}}